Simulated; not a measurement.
{"formula": "Sr2Bi2O7", "space_group": "Imma", "property": "point defect", "of": {"defect": "interstitial O"}, "method": {"name": "r²SCAN supercell at one k-point, searched from several starting structures in PBEsol, corrected for its size, and set against HSE06's band edges", "program": "VASP 6.6.1, with our DFT code for the band edges and the permittivity, and pydefect 0.10.1 for the correction"}, "notes": ["Charges from +2 to −2 were calculated, in a supercell of 88 atoms whose images lie 11.1 Å apart. There, at one mean-value k-point, away from Γ, VASP relaxed 16 defect structures with PBEsol, and then, with r²SCAN, the best at each charge that the defect held. A relaxation stops, often at its first step in the second functional, once it is predicted to gain under 4 meV more in the first or 8 meV in the second, and that gain is counted. One that runs out of steps may have up to 50 meV left. The size correction (after Kumagai and Oba) uses a static permittivity of 15 to 24 by axis."], "caution": "Some of these results are doubtful; see the notes after them.", "structure": {"cell": {"a": 7.814, "b": 10.811, "c": 7.892}, "sites": [["Sr", "4a", 0, 0, 0], ["Sr", "4c", 0.25, 0.25, 0.25], ["Bi", "4b", 0, 0, 0.5], ["Bi", "4d", 0.25, 0.25, 0.75], ["O", "4e", 0, 0.25, 0.8526], ["O", "8h", 0, 0.0949, 0.2747], ["O", "16j", 0.2115, 0.1185, 0.5599]], "relaxed_in": "r²SCAN", "starting_structure": "a guess, made by putting other elements into another crystal's structure, and relaxing or resizing it with learned potentials"}, "values": {"host_band_gap_eV": 1.67, "stable_charges": [2, 1, 0], "transition_levels": [{"charges": "+2/+1", "above_valence_band_eV": 0.29, "below_conduction_band_eV": 1.38}, {"charges": "+1/0", "above_valence_band_eV": 1.03, "below_conduction_band_eV": 0.64}], "formation_energy_with_fermi_level_at_valence_band_top_eV": {"+2": 0.28, "+1": 0.57, "0": 1.6}, "formation_energy_with_fermi_level_in_mid_gap_eV": 1.41, "growth_for_these_energies": {"chemical_potentials_from_elements_at_0_K_eV": {"O": -0.67}, "in_equilibrium_with": ["solid SrBiO₃ from the Materials Project"]}, "unpaired_electrons": {"+2": 0, "+1": 1, "0": 0}, "capture_of_a_carrier": {"charge_before": 0, "captures": "hole", "zero_phonon_line_eV": 1.03, "relaxation_energy_eV": 0.55, "mean_phonon_energy_meV": 29, "huang_rhys_factor": 19.2, "classical_barrier_to_nonradiative_capture_eV": 0.1, "emission_peak_if_radiative_eV": 0.48, "emission_width_at_300_K_eV": 0.42}}, "ground_state": {"method": "r²SCAN", "program": "our DFT code", "energy_above_hull_meV_per_atom": 0, "magnetic_order": "none"}, "notes_on_the_results": {"notes": ["Aligned by the mean electrostatic potential, HSE06's valence-band top lies 0.79 eV below r²SCAN's, and its conduction-band bottom 0.14 eV above r²SCAN's, whose gap is 0.74 eV with the supercell's settings. These values leave out spin–orbit coupling, which widens the ground state's gap by 0.04 eV. Unless it is said below, a deep level stays put while those edges move, so its depth changes by that edge's shift.", "At a charge of 0, it has 1 O at 1.47 Å. At a charge of +1, with one unpaired electron and 83% of the atoms' spin on two O, it has 1 O at 1.33 Å. At a charge of +2, it has 2 O at 1.49 Å.", "By these energies the crystal can't form from O₂ at 1000 K and 1 bar (−1.10 eV for O), so the growth that needs the least of that gas is taken, whether or not it is the best. From its element at 0 K, whatever else that would form, it costs 0.67 eV less.", "At a charge of 0 the defect can capture a hole from the valence-band top, which frees 1.03 eV. The atoms then move, by 4.1 amu^½ Å in mass-weighted distance, and give 0.55 eV to phonons, so the emission peaks at 0.48 eV. Of that relaxation, 0.17 eV is the correction for the cell's size, mostly for the ions' polarisation beyond it. The motion and its forces are only those within the cell. By the forces that set off that motion, the phonons' mean energy is 29 meV, and so the Huang–Rhys factor is 19. That makes the band 0.30 eV wide at half its height in the cold, and 0.42 eV at 300 K. The two states' parabolas cross 0.10 eV up, which is the classical barrier to capture without light. Any error in HSE06's gap passes into these energies. Stiff modes rule the phonons' mean energy, so the Huang–Rhys factor is a lower bound. The hole is taken from its band's edge, though by this method it first traps itself in this crystal, by 0.34 eV, which would lower the zero-phonon line by as much. In our tests in GaN, this method's emission peaks were 0.15 to 0.9 eV too low.", "That near the valence-band top, and at so high a charge, (+2/+1) may not lie in the gap at all, given the error of the correction for the cell's size.", "With the Fermi level at the valence-band top, the formation energy is 4.89 eV at a charge of −1 and 6.67 eV at −2. By these runs those charges are never stable, and in a larger cell the defect may not keep them.", "The level (+2/+1) lies inside r²SCAN's own valence band, and would leave the gap if it moved with that edge to HSE06's. By this method, the last hole at a charge of +2 is bound hardly more deeply, if at all, than one that traps itself in the perfect crystal, which gains 0.34 eV with its self-interaction avoided. So it may belong or pass to the host, and that charge may not be stable. Each charge's spin was chosen at a k-point that splits degenerate levels, and in PBEsol unless another came close there, so a higher one may be the true one. Only its likeliest places were calculated, so a lower one may have been missed. Only the nearest neighbours are listed, so longer bonds may be left out.", "The remaining notes are on the crystal's structure and ground state.", "At its size, the gap in r²SCAN is typically 20 to 40% too narrow, by our tests, and can be under half the real one."], "on_the_method": {"known_error": "This sort of defect wasn't checked systematically, but donors' levels deeper than 0.1 eV were 0.4 eV from measured ones on average, and anion vacancies' 0.6 eV; formation energies were 0.5 eV off for Schottky and Frenkel pairs, nearly all in halides, and a like calculation of neutral oxygen vacancies was 0.8 eV off."}}, "run_times": {"this_property": ["Our DFT code, r²SCAN single point (22 atoms, 3×3×3 k-mesh): 12 s on 4 vCPUs (AMD EPYC).", "Our DFT code, HSE06 single point with band energies (22 atoms, 48 k-points, bands at 3 k-points): 16 min on 16 vCPUs (AMD EPYC).", "Our DFT code, r²SCAN single point with band energies (22 atoms, 4×4×4 k-mesh, bands at 4 k-points): 23 s on 4 vCPUs (AMD EPYC).", "Our DFT code, r²SCAN DFPT Γ-point phonons, permittivity and Born charges with their ground state (22 atoms, 4×4×4 k-mesh, further k-points of its own for the field's response): 2.1 min on 16 vCPUs (AMD EPYC).", "pydefect, finite-size charge corrections, 17 runs: 2 to 4 s each on 4 vCPUs (AMD EPYC), summing to 65 s.", "Its runs, timed or not, include those on the perfect crystal, and any on an element, but not those behind its hull of competing phases."]}}